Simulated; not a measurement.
{"formula": "TiN", "space_group": "Fm-3m", "property": "dilute substitutional solute", "of": {"solute": "O", "on_the_site_of": "N"}, "method": {"name": "r²SCAN supercell, relaxed in a fixed cell and corrected for its strain", "program": "dft", "known_error": "In pure non-magnetic metals, plain r²SCAN missed 22 measured heats of solution by 0.13 eV on average and up to 0.5, 32 changes of volume by 0.6 Å³ and up to 3.8, with transition metals' the worst, and 18 bindings with a vacancy by 0.07 eV and up to 0.2, and all three heats at saturation were 0.3 to 0.7 eV too high; no compound was checked."}, "notes": ["One atom of O took the place of one of N in a supercell of 72 atoms that repeats every 9.5 Å, and the atoms were relaxed in the fixed cell.", "No site between the atoms was calculated. Each relaxation kept its starting symmetry, so a lower form with less would have been missed. Zero-point motion and the entropy of vibrations are left out."], "structure": {"cell": {"a": 4.232}, "sites": [["Ti", "4a", 0, 0, 0], ["N", "4b", 0.5, 0.5, 0.5]], "relaxed_in": "r²SCAN", "starting_structure": "a measured one from the Crystallography Open Database"}, "values": {"replaces": "N", "heat_of_solution_from_its_element_eV": -4.61, "chemical_potential_of_the_replaced_atom_for_that_heat_from_its_element_eV": -2.92, "heat_of_solution_at_saturation_eV": 0.03, "change_of_volume_Å3_per_solute_atom": 1.0, "strongest_binding_with_a_neighbouring_vacancy_that_is_not_rare_at_that_chemical_potential_eV": -0.11, "that_vacancy_is_of": "N"}, "ground_state": {"method": "r²SCAN", "program": "dft", "energy_above_hull_meV_per_atom": 0, "magnetic_order": "none"}, "notes_on_the_results": {"notes": ["Its heat of solution on N is −4.61 eV, counted from O₂ molecules, so dissolving it gives off heat. That is for the growth of the host that favours the solute most, with a chemical potential, counted from the element at 0 K, of −2.92 eV for N, in equilibrium with solid Ti₆N₅ from Alexandria. At saturation the heat on N is 0.03 eV, with chemical potentials, counted from the elements at 0 K, of −4.64 eV for O and −2.92 eV for N, in equilibrium with solid TiO from the Materials Project. The higher that is, the less dissolves there. The other elements' sites weren't calculated, and may be cheaper.", "Relaxing moves the nearest atoms: 6 Ti by 0.09 Å outwards on average. By the cell's stress and the host's bulk modulus, each atom of O would swell the crystal by 1.0 Å³, or 10% of a mean atom's volume. No moment was put on the solute.", "Its binding energy with a vacancy of N at 2.99 Å is −0.11 eV, so they repel. There the O, which is on N, hardly moves towards the empty site or away. With other neighbours it is 0.51 eV for Ti at 2.12 Å. Each is counted from the solute and the vacancy in cells of their own, with every cell corrected for its strain. A lone vacancy takes 0.13 eV on N and 2.06 eV on Ti, in the growth for which the heat of solution is given. A kind that takes over 0.3 eV more than the cheapest is rare, and its binding doesn't count."]}, "run_times": {"this_property": ["Choice of a supercell: 6 s on 16 vCPUs (Intel Xeon).", "r²SCAN single point, 3 runs (2 atoms, 7,776 k-points): 40 to 46 s each on 4 vCPUs (Intel Xeon), summing to 2.1 min.", "r²SCAN single point, 10 runs: from 24 s (72 atoms, 3×3×3 k-mesh, spin-polarised) to 4.9 min (71 atoms, 6×6×6 k-mesh) on 16 vCPUs, summing to 17 min.", "r²SCAN relaxation in a fixed cell, 10 runs (3×3×3 k-mesh): from 18 s (72 atoms, 4 steps) to 94 s (71 atoms, 6 steps) on 16 vCPUs, summing to 7.5 min.", "Together these used 6.8 vCPU-hours.", "Its runs, timed or not, include those on the perfect crystal, but not any shared ones behind its elements' energies and its competing phases."]}}